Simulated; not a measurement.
{"formula": "La2Pt3AuSi4", "space_group": "P-4m2", "property": "electric field gradients and quadrupole couplings", "method": {"name": "r²SCAN", "program": "dft", "known_error": "These runs use's own PAW data, which differ from the ground state's."}, "notes": ["The gradients are for atoms at rest. Vzz is the tensor's principal value of largest size. A coupling is the size of eQVzz/h, for the isotope's tabulated quadrupole moment Q (Stone, IAEA, INDC(NDS)-0833, 2021). A site's number counts its element's sites in the structure's order.", "Spin–orbit coupling is left out, which can move the gradients at and beside Pt and Au. In our tests it moved some heavy elements' by next to nothing, and Bi's in Bi₂Se₃ by over half."], "caution": "Some of these results are doubtful; see the notes after them.", "structure": {"cell": {"a": 4.329, "c": 9.92}, "sites": [["La", "2g", 0, 0.5, 0.2557], ["Pt", "1a", 0, 0, 0], ["Pt", "2g", 0, 0.5, 0.6168], ["Au", "1b", 0.5, 0.5, 0], ["Si", "1c", 0.5, 0.5, 0.5], ["Si", "1d", 0, 0, 0.5], ["Si", "2g", 0, 0.5, 0.8643]], "relaxed_in": "r²SCAN", "starting_structure": "a calculated one from the Alexandria database"}, "values": {"sites": {"La": {"Vzz_1e21_V_per_m2": 3.3, "asymmetry": 0.53, "isotope": "139La", "quadrupole_coupling_size_MHz": 16.4, "highest_NQR_line_MHz": 3.42}, "Pt1": {"Vzz_1e21_V_per_m2": -9.87, "asymmetry": 0.0}, "Pt2": {"Vzz_1e21_V_per_m2": null}, "Au": {"Vzz_1e21_V_per_m2": -9.31, "asymmetry": 0.0, "Vzz_axis": "along c", "isotope": "197Au", "quadrupole_coupling_size_MHz": 123, "highest_NQR_line_MHz": 61.6}, "Si1": {"Vzz_1e21_V_per_m2": -2.77, "asymmetry": 0.0}, "Si2": {"Vzz_1e21_V_per_m2": -2.73, "asymmetry": 0.0}, "Si3": {"Vzz_1e21_V_per_m2": -0.53, "asymmetry": 0.61}}}, "ground_state": {"method": "r²SCAN", "program": "dft", "energy_above_hull_meV_per_atom": 12, "magnetic_order": "none"}, "notes_on_the_results": {"notes": ["In 10²¹ V/m², Vzz comes out as −0.63 (asymmetry 0.05) at Pt2. That isn't given as a value, since it changes much with the k-points.", "By Löwdin's projections in the DFT code, Au's d orbitals hold 9.53 electrons, and dxy + dx²−y² − (dxz + dyz)/2 − dz² is +0.03, with z along the axis of Vzz. These counts move charge from anions to cations, so they compare only between sites with like neighbours, and to about 0.03 electron. A positive imbalance makes Vzz more positive, but uneven p orbitals, which aren't counted, often outweigh it.", "The gradient at Pt1 is what is left of large parts that cancel.", "The gradient at Au is less sure than the known error says. Those of linear gold(I) were 11 to 38% too small, and those of square-planar gold(III) up to 1.9 mm/s off, most of all where the measured one is near zero.", "At La, Pt1, Si1, Si2 and Si3, a coarser mesh of k-points may change the gradient by up to a quarter, or by 0.04 × 10²¹ V/m² where it is small.", "We haven't compared a gradient at Pt1 with measurement, so the known error doesn't cover it."]}, "run_times": {"this_property": ["r²SCAN single point with electric field gradients (10 atoms, 2,250 k-points): 3.3 min on 4 vCPUs (Intel Xeon).", "r²SCAN single point with electric field gradients on a coarser k-mesh as a check (10 atoms, 1,024 k-points): 58 s on 4 vCPUs (Intel Xeon).", "r²SCAN single point (10 atoms, 486 k-points): 35 s on 4 vCPUs (AMD EPYC).", "Together these used 19 vCPU-minutes."]}}